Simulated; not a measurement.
{"formula": "CuMnHfS4", "space_group": "Imma", "property": "electric field gradients and quadrupole couplings", "method": {"name": "r²SCAN", "program": "dft", "known_error": "In our tests on 74 crystals, none a known magnet or with a U, 83 quadrupole couplings lay typically 10% from the measured ones, but small ones can be far off, and in four salts with nearly degenerate d orbitals Fe's Mössbauer splittings were mostly 1.6 to 3 times too large."}, "notes": ["The gradients are for atoms at rest. Vzz is the tensor's principal value of largest size. A coupling is the size of eQVzz/h, for the isotope's tabulated quadrupole moment Q (Stone, IAEA, INDC(NDS)-0833, 2021). A site's number counts its element's sites in the structure's order.", "Spin–orbit coupling is left out, which can move the gradients at and beside Hf. In our tests it moved some heavy elements' by next to nothing, and Bi's in Bi₂Se₃ by over half.", "The gradients are those of the magnetic state, whose order, uneven filling of the orbitals or slight distortion can give a site a gradient or an asymmetry that the structure's symmetry forbids. Where it makes a site's atoms differ, the largest is given. An NQR line leaves out the hyperfine field of that order, which would split it.", "The remaining notes are on the crystal's structure and ground state.", "r²SCAN can give a metal moments that are too large, or that the real one lacks, and can choose the wrong order."], "caution": "Some of these results are doubtful; see the notes after them.", "structure": {"cell": {"a": 7.162, "b": 7.097, "c": 10.498}, "sites": [["Cu", "4e", 0, 0.25, 0.6124], ["Mn", "4a", 0, 0, 0], ["Hf", "4c", 0.25, 0.25, 0.25], ["S", "8h", 0, 0.0014, 0.2506], ["S", "8i", 0.2308, 0.25, 1.005]], "relaxed_in": "r²SCAN", "starting_structure": "a calculated one, made by putting other elements into a structure from the Materials Project or the Crystallography Open Database and relaxing it with the learned potential PET-OMat"}, "values": {"sites": {"Cu": {"Vzz_1e21_V_per_m2": -1.71, "asymmetry": 0.05, "Vzz_axis": "along a", "isotope": "63Cu", "quadrupole_coupling_size_MHz": 9.09, "highest_NQR_line_MHz": 4.55}, "Mn": {"Vzz_1e21_V_per_m2": -0.81, "asymmetry": 0.09, "isotope": "55Mn", "quadrupole_coupling_size_MHz": 6.47, "highest_NQR_line_MHz": 1.94}, "Hf": {"Vzz_1e21_V_per_m2": 9.87, "asymmetry": 0.49, "isotope": "177Hf", "quadrupole_coupling_size_MHz": 804, "highest_NQR_line_MHz": 168}, "S1": {"Vzz_1e21_V_per_m2": 3.62, "asymmetry": 0.63, "isotope": "33S", "quadrupole_coupling_size_MHz": 6.08, "highest_NQR_line_MHz": 3.23}, "S2": {"Vzz_1e21_V_per_m2": -4.75, "asymmetry": 0.39, "isotope": "33S", "quadrupole_coupling_size_MHz": 7.97, "highest_NQR_line_MHz": 4.09}}}, "ground_state": {"method": "r²SCAN", "program": "dft", "energy_above_hull_meV_per_atom": 2, "magnetic_order": "antiferromagnetic", "kind_of_order_is_decided_in_this_method": false}, "notes_on_the_results": {"notes": ["By Löwdin's projections, Cu's d orbitals hold 9.73 electrons, and dxy + dx²−y² − (dxz + dyz)/2 − dz² is −0.02, with z along the axis of Vzz. These counts move charge from anions to cations, so they compare only between sites with like neighbours, and to about 0.03 electron. A positive imbalance makes Vzz more positive, but uneven p orbitals, which aren't counted, often outweigh it.", "At Mn, Hf, S1 and S2, a coarser mesh of k-points may change the gradient by up to a quarter, or by 0.04 × 10²¹ V/m² where it is small.", "The remaining notes are on the crystal's structure and ground state.", "The magnetic order is undecided, since the lowest states are too close to rank with confidence.", "Against the structure on which the magnetic orders were first compared, the lowest one's relaxation strains the crystal by up to 3.2% and shifts atoms by up to 0.06 Å.", "The ground state's bands, in r²SCAN, touch or overlap only slightly, and that functional can close a real gap."]}, "run_times": {"this_property": ["r²SCAN single point with electric field gradients, 2 runs (14 atoms, spin-polarised): 60 s (7×7×7 k-mesh) and 1.9 min (9×9×9 k-mesh) on 16 vCPUs (AMD EPYC).", "r²SCAN single point (14 atoms, 7×7×7 k-mesh, spin-polarised): 67 s on 16 vCPUs (AMD EPYC).", "Together these used 64 vCPU-minutes."]}}